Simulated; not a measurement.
{"formula": "BaPt2Ga", "space_group": "R-3m", "property": "plasma frequency and Fermi velocity", "method": {"name": "r²SCAN", "program": "The DFT code and BoltzTraP2 26.3.1", "known_error": "In our tests on 28 metals, its plasma frequencies missed the measured ones by 13% in the median and were mostly too high, most of all in the magnets Fe and FeSn, at 1.7 and 2.6 times the measured."}, "notes": ["BoltzTraP2 interpolated the bands from 638 irreducible k-points. The sums over the Fermi surface are at 300 K, without spin–orbit coupling. The plasma frequency is Drude's, unscreened. All electrons are taken to have one mean free path λ, which isn't calculated. Correlations that make electrons heavier are left out."], "structure": {"cell": {"a": 4.41, "c": 16.892}, "sites": [["Ba", "3a", 0, 0, 0], ["Pt", "6c", 0, 0, 0.1966], ["Ga", "3b", 0, 0, 0.5]], "relaxed_in": "r²SCAN", "starting_structure": "a calculated one from the Alexandria database"}, "values": {"plasma_frequency_eV": 4.76, "rms_fermi_velocity_1e5_m_per_s": 6.86, "resistivity_times_mean_free_path_1e-16_ohm_m2": 16.4, "lowest_plasma_frequency_eV": 2.26, "highest_plasma_frequency_eV": 5.61, "resistivity_times_mean_free_path_along_best_axis_1e-16_ohm_m2": 12.3, "resistivity_times_mean_free_path_along_worst_axis_1e-16_ohm_m2": 50.3}, "ground_state": {"method": "r²SCAN", "program": "dft", "energy_above_hull_meV_per_atom": 57, "magnetic_order": "none"}, "notes_on_the_results": {"notes": ["The plasma frequency is 5.61 eV in the ab plane and 2.26 along c, with a root mean square of 4.76. On their own k-mesh, these sums have 0.44 states per eV and atom at the Fermi level.", "The resistivity times λ is 12.3 × 10⁻¹⁶ Ω m² in the ab plane and 50.3 along c, with a harmonic mean of 16.4."]}, "run_times": {"this_property": ["r²SCAN single point with band energies, 4 runs (4 atoms, 675 k-points): from 9 s (bands at 98 k-points) to 17 s (bands at 320 k-points) on 4 vCPUs (Intel Xeon), summing to 55 s.", "r²SCAN single point with band energies (4 atoms, 675 k-points, bands at 638 k-points): 9 s on 16 vCPUs (AMD EPYC).", "BoltzTraP2, band interpolation and Boltzmann transport, 3 runs (4 atoms, 3 bands): from 8 s (98 irreducible k-points) to 11 s (638 irreducible k-points) on 4 vCPUs (Intel Xeon), summing to 28 s.", "Together these used 7.9 vCPU-minutes."]}}